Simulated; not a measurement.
{"formula": "Li3Zn(CO3)(PO4)", "space_group": "P2_1", "property": "Bader charges", "method": {"name": "r²SCAN, with Bader's analysis of the density", "program": "our DFT code", "known_error": "In our tests on over 100 crystals, our DFT code's and VASP's mean charges of an element differed by 0.01 e in the median, and by about 0.3 e at most, in perchlorates, where our DFT code's match a calculation with all the electrons."}, "notes": ["Sites are numbered by element in the order of the structure's list, and are given only where an element's atoms differ by 0.05 e or more.", "A Bader charge is not an oxidation state: in a salt it's usually smaller, and in an alloy it also counts how the atoms share the space.", "Our own script averages the atoms' charges, and gives any maximum of the density on a bond between two like atoms of a non-metal or metalloid to those atoms.", "The remaining notes are on the crystal's structure and ground state.", "The gap in r²SCAN is typically 20 to 30% too narrow, by our tests."], "caution": "The crystal's structure or ground state is in some doubt; see the notes after the results.", "structure": {"cell": {"a": 4.987, "b": 6.393, "c": 8.31, "beta": 91.27}, "sites": [["Li", "2a", 0.0392, 0, 0.0027], ["Li", "2a", 0.4165, 0.7045, 0.8171], ["Li", "2a", 0.4469, 0.8778, 0.4707], ["Zn", "2a", 0.0441, 0.2263, 0.7169], ["C", "2a", 0.4674, 0.7174, 0.1249], ["P", "2a", 0.0399, 0.2281, 0.3362], ["O", "2a", 0.0476, 0.9178, 0.7667], ["O", "2a", 0.0756, 0.5412, 0.7617], ["O", "2a", 0.1037, 0.7441, 0.5013], ["O", "2a", 0.2147, 0.7332, 0.088], ["O", "2a", 0.3435, 0.2077, 0.3658], ["O", "2a", 0.3646, 0.1916, 0.9872], ["O", "2a", 0.4552, 0.2295, 0.7268]], "relaxed_in": "r²SCAN", "starting_structure": "a calculated one from the Materials Project"}, "values": {"mean_charges_e": {"Li": 0.91, "Zn": 1.41, "C": 2.36, "P": 3.87, "O": -1.48}, "charges_of_unlike_sites_e": {"O1": -1.57, "O2": -1.58, "O3": -1.56, "O4": -1.35, "O5": -1.63, "O6": -1.37, "O7": -1.32}, "mean_basin_volumes_Å3": {"Li": 3.3, "Zn": 9.3, "C": 3.3, "P": 2.8, "O": 15.3}}, "ground_state": {"method": "r²SCAN", "program": "our DFT code", "energy_above_hull_meV_per_atom": 38, "magnetic_order": "none"}, "notes_on_the_results": {"notes": ["The remaining notes are on the crystal's structure and ground state.", "Learned potentials relaxed some other structures of this formula and put them higher, and DFT didn't calculate them, so one may still be lower."]}, "run_times": {"this_property": ["Our DFT code, r²SCAN single point with Bader charges (26 atoms, 144 k-points): 24 s on 16 vCPUs (Intel Xeon)."]}}